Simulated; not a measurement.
{"formula": "LaPtAg", "space_group": "Pmma", "property": "electric field gradients and quadrupole couplings", "method": {"name": "r²SCAN", "program": "dft", "known_error": "These runs use's own PAW data, which differ from the ground state's."}, "notes": ["The gradients are for atoms at rest. Vzz is the tensor's principal value of largest size. A coupling is the size of eQVzz/h, for the isotope's tabulated quadrupole moment Q (Stone, IAEA, INDC(NDS)-0833, 2021).", "Spin–orbit coupling is left out, which can move the gradients at and beside Pt. In our tests it moved some heavy elements' by next to nothing, and Bi's in Bi₂Se₃ by over half.", "We haven't compared a gradient at Pt with measurement, so the known error doesn't cover it."], "caution": "Some of these results are doubtful; see the notes after them.", "structure": {"cell": {"a": 4.454, "b": 3.769, "c": 8.595}, "sites": [["La", "2e", 0.25, 0, 0.2088], ["Pt", "2f", 0.25, 0.5, 0.9016], ["Ag", "2f", 0.25, 0.5, 0.5859]], "relaxed_in": "r²SCAN", "starting_structure": "a calculated one from the Alexandria database"}, "values": {"sites": {"La": {"Vzz_1e21_V_per_m2": -4.2, "asymmetry": 1.0, "isotope": "139La", "quadrupole_coupling_size_MHz": 20.9, "highest_NQR_line_MHz": 4.01}, "Pt": {"Vzz_1e21_V_per_m2": 30.7, "asymmetry": 0.55, "Vzz_axis": "along b"}, "Ag": {"Vzz_1e21_V_per_m2": 10.1, "asymmetry": 0.9}}}, "ground_state": {"method": "r²SCAN", "program": "dft", "energy_above_hull_meV_per_atom": 67, "magnetic_order": "none"}, "notes_on_the_results": {"notes": ["By Löwdin's projections in the DFT code, Pt's d orbitals hold 9.07 electrons, and dxy + dx²−y² − (dxz + dyz)/2 − dz² is −0.02, with z along the axis of Vzz. These counts move charge from anions to cations, so they compare only between sites with like neighbours, and to about 0.03 electron. A positive imbalance makes Vzz more positive, but uneven p orbitals, which aren't counted, often outweigh it.", "The gradient at Pt is what is left of large parts that cancel.", "At La and Ag, a coarser mesh of k-points may change the gradient by up to a quarter, or by 0.04 × 10²¹ V/m² where it is small.", "Where the asymmetry is near 1, Vzz's sign and axis say little.", "The remaining notes are on the crystal's structure and ground state.", "The crystal lies 67 meV per atom above another structure of this formula, one built by analogy with a form of LaPtGa, in space group Pnma."]}, "run_times": {"this_property": ["r²SCAN single point with electric field gradients (6 atoms, 2,688 k-points): 95 s on 4 vCPUs (Intel Xeon).", "r²SCAN single point with electric field gradients on a coarser k-mesh as a check (6 atoms, 1,320 k-points): 77 s on 4 vCPUs (Intel Xeon).", "r²SCAN single point (6 atoms, 576 k-points): 24 s on 4 vCPUs (Intel Xeon).", "Together these used 13 vCPU-minutes."]}}